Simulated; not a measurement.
{"material": "amorphous Sc₂O₃", "defect": "Nb in place of Sc", "method": "These results are calculated by density functional theory, in the hybrid HSE06 unless a key names another functional. The film is modelled by 6 periodic cells, with no surface, which were chosen from 11 for a low energy and a wide gap. First the learned potential PET-MAD-S 1.6 quenched them from the melt at about 300 K/ps, with springs to keep hot anions from pairing. r²SCAN then aged each by keeping whichever of over 100 local disturbances lowered it, and r²SCAN+rVV10 relaxed it to zero stress. Plain r²SCAN then relaxed its atoms once more. Each site is a random Sc atom of a cell. The film only relaxes about the defect, and isn't melted or annealed with it, so an impurity that was there during growth may be bonded otherwise. Our plane-wave PAW DFT code relaxed each charge at fixed volume and spin, first in r²SCAN (500 eV) from distorted starts and from the neighbouring charges' structures, and then in HSE06 (450 eV) from the best of those, at Γ. Spin–orbit coupling and zero-point motion are left out. Charged cells have Kumagai and Oba's correction, and vertical levels that of Gake et al., both in our own code, with the film's dielectric constants from perturbation theory in r²SCAN, at Γ in one to three of its cells.", "known_error": "In our tests, mostly on vacancies, H and main-group guests in oxides and nitrides, a site's thermodynamic level in HSE06 moved by 0.05 eV in VASP at the same structures (root mean square), by 0.2 in a cell four times as large, and by 0.2 with 60% more starts, which moved a mean of six sites by 0.1. Most hardly moved, and a few by 1 eV or more. Those starts moved HSE06's vertical levels by 0.4 eV, and formation energies in both HSE06 and r²SCAN by 0.2, apart from two sites in Si₃N₄. Where we compared them, HSE06's gaps of such cells lay from about 1.5 eV under measured ones (SiO₂ and AlN) to about 1 over (Nb₂O₅), so whether a level near an edge is in a real film's gap isn't settled.", "check_against_measurements": "In HSE06, eleven vertical levels in amorphous oxides were 0.9 eV from measured absorption, photoemission and detrapping energies (root mean square), which misses our bar of 0.6, though an absorption also has the attraction that these leave out. The error in a change was 1.2 eV, against 2.1 for predicting none. HSE06's thermodynamic levels in two silicate glasses failed against redox potentials in melts: under 80% of pairs were in order, and changes were worse than predicting none. A melt compensates each charge and these cells don't, and the errors follow the defect's charge, by about 1 eV for each unit.", "definitions": "A level is the Fermi level at which two relaxed charges are equal in energy, whatever barrier lies between them. A vertical level keeps the atoms of its first charge, and has no attraction between electron and hole. Each method's edges are its own highest filled and lowest empty levels of the same cell with nothing added. They can be tail states, and they and the film's own traps can lie on the miscoordinated atoms that a fast quench leaves. U is the level at which a charge gains an electron less that at which it loses one. It is given only at sites where every carrier is on or beside the defect, and the spin on the Nb changes in both steps with no bond between anions made or broken, so its mean needn't be the difference of the mean levels. A carrier counts as spread if under about half of it lies in a sphere of 15 atoms' volume. So small a cell can't hold a shallow, hydrogen-like state. A state with no unpaired electron is spin-restricted. Each method has its own state of each charge, which is the lowest that it found, except that one with a spread carrier has to be 0.7 eV lower to count, and one with a carrier trapped elsewhere 0.5 eV. Charges that weren't tried can be lower, as the film itself can trap further carriers. A bond is any contact within 0.45 Å of the covalent radii's sum that no third atom bridges at over 80°. Formation energies have the Fermi level at the method's own valence edge, and exchange atoms with bcc Nb and hcp Sc. They leave out what the glass itself gained, where undoing the defect shows a gain. If the Nb held all the change, its formal valence would be the charge plus 3. An atom's spin or share is that in its Voronoi cell.", "charges_tried": ["+2", "+1", "0", "−1"], "site": "1 of 6", "place_angstrom": [4.92, 1.54, 5.99], "bonds_of_the_Sc_that_was_there_in_r2scan": "O at 2.00, O at 2.10, O at 2.13, O at 2.14, O at 2.22, O at 2.27 Å", "the_host_cells_atoms_by_number_of_bonds_in_r2scan": {"O": {"3": 4, "4": 51, "5": 8}, "Sc": {"5": 5, "6": 28, "7": 9}}, "structure_before_relaxing_made_from_the_r2scan_host": {"lattice_angstrom": [[10.587, -0.174, -0.213], [-0.176, 10.63, -0.289], [-0.214, -0.291, 10.99]], "positions_angstrom": {"O1": [7.48, 3.01, 3.2], "O2": [3.32, 0.96, 7.5], "O3": [-0.55, 3.0, 2.89], "O4": [5.88, 6.0, 7.72], "O5": [9.11, 4.94, 4.16], "O6": [10.63, 7.21, -0.68], "O7": [1.96, 3.74, 3.18], "O8": [6.01, 0.62, 4.4], "O9": [0.87, 6.06, 4.44], "O10": [5.99, 0.37, 7.21], "O11": [0.23, 1.88, 7.98], "O12": [7.01, 1.21, 1.12], "O13": [8.42, 7.66, 8.18], "O14": [2.43, 4.16, 0.59], "O15": [3.97, 6.04, 3.98], "O16": [9.09, 2.67, 5.72], "O17": [1.48, 0.94, 2.59], "O18": [4.4, 0.67, 1.98], "O19": [3.49, 9.2, 10.51], "O20": [4.55, 3.31, 3.71], "O21": [0.5, -0.66, 5.64], "O22": [2.6, 6.56, 9.96], "O23": [5.33, 4.01, 9.64], "O24": [2.89, 8.97, 2.22], "O25": [9.31, 7.38, 5.75], "O26": [5.19, 6.77, 10.14], "O27": [-0.22, 4.79, 1.1], "O28": [3.44, 3.02, 5.84], "O29": [7.9, 5.2, 9.62], "O30": [2.44, 8.06, 5.37], "O31": [6.29, 8.31, 6.71], "O32": [7.9, 6.44, 2.11], "O33": [9.21, 9.9, 1.28], "O34": [9.3, -0.58, 9.27], "O35": [10.46, 4.31, 9.16], "O36": [2.51, 6.45, 1.64], "O37": [7.63, 8.29, 3.86], "O38": [5.74, 8.94, 1.67], "O39": [5.2, 6.13, 1.6], "O40": [1.0, 9.9, 7.99], "O41": [2.87, 3.74, 8.76], "O42": [10.04, 1.95, 0.08], "O43": [3.47, 8.77, 7.67], "O44": [2.17, 1.66, -0.06], "O45": [3.41, 0.31, 4.92], "O46": [8.41, 10.31, 6.4], "O47": [7.67, 4.02, 0.64], "O48": [0.85, 4.42, 6.59], "O49": [7.68, 2.36, 9.05], "O50": [4.76, 1.13, 10.14], "O51": [6.19, 9.74, 9.3], "O52": [3.43, 5.86, 6.79], "O53": [4.94, 3.3, 1.1], "O54": [5.1, 8.5, 4.46], "O55": [0.17, 8.19, 3.0], "O56": [0.59, 7.31, 7.88], "O57": [0.76, 9.56, 10.6], "O58": [7.57, 7.7, 10.86], "O59": [9.23, 0.4, 3.84], "O60": [1.06, 2.11, 5.28], "O61": [6.05, 3.31, 6.33], "O62": [6.46, 5.66, 4.92], "O63": [8.41, 4.9, 7.05], "Sc64": [0.43, 0.69, 9.72], "Sc65": [6.79, 9.69, 5.19], "Sc66": [2.12, 2.69, 7.25], "Sc67": [1.84, 8.38, 9.21], "Sc68": [9.62, 8.96, -0.51], "Sc69": [0.35, 4.0, 4.53], "Sc70": [4.34, 7.64, 6.19], "Sc71": [6.87, 6.0, 0.25], "Sc72": [2.42, 10.6, 0.84], "Sc73": [9.07, 3.46, 10.37], "Sc74": [7.63, 3.8, 5.05], "Sc75": [2.07, 7.37, 3.38], "Sc76": [7.68, 0.33, 8.44], "Sc77": [1.48, 6.38, 6.34], "Sc78": [4.59, -0.18, 8.61], "Sc79": [3.7, 4.7, 2.22], "Sc80": [9.48, 6.92, 3.88], "Sc81": [7.75, 8.57, 1.82], "Sc82": [3.38, 2.72, 10.42], "Sc83": [9.91, 3.48, 7.35], "Sc84": [3.99, 7.6, 0.64], "Sc85": [2.63, 2.05, 4.07], "Sc86": [4.37, 9.93, 3.23], "Sc87": [5.88, 6.88, 3.39], "Sc88": [9.96, 0.89, 5.66], "Sc89": [6.76, 4.19, 8.17], "Sc90": [5.75, 2.14, 2.66], "Sc91": [8.86, 1.32, 2.06], "Sc92": [9.84, 8.84, 7.05], "Sc93": [1.0, 2.92, 1.47], "Sc94": [9.56, 6.1, 8.72], "Sc95": [1.3, 5.83, 0.1], "Sc96": [4.56, 4.62, 5.35], "Sc97": [8.75, 4.43, 2.25], "Sc98": [5.46, 10.43, 0.2], "Sc99": [2.15, 9.95, 6.21], "Sc100": [6.19, 2.47, 10.73], "Sc101": [4.03, 5.48, 8.83], "Sc102": [7.51, 6.69, 6.39], "Sc103": [6.52, 7.75, 8.96], "Sc104": [0.09, 10.14, 3.21], "Nb105": [4.92, 1.54, 5.99]}}, "gap_in_hse06_ev": 5.59, "gap_in_r2scan_ev": 4.3, "levels": [{"charges": "+2/+1", "above_valence_edge_in_hse06_ev": 3.8, "below_conduction_edge_in_hse06_ev": 1.79, "above_valence_edge_in_r2scan_ev": 3.12}, {"charges": "+1/0", "above_valence_edge_in_hse06_ev": 4.26, "below_conduction_edge_in_hse06_ev": 1.33, "above_valence_edge_in_r2scan_ev": 3.46}, {"charges": "0/−1", "above_valence_edge_in_hse06_ev": 4.81, "below_conduction_edge_in_hse06_ev": 0.78, "above_valence_edge_in_r2scan_ev": 3.86}], "vertical_levels": [{"from_charge": "+2", "to_charge": "+1", "above_valence_edge_in_hse06_ev": 4.88, "below_conduction_edge_in_hse06_ev": 0.71}, {"from_charge": "+1", "to_charge": "+2", "above_valence_edge_in_hse06_ev": 2.65, "below_conduction_edge_in_hse06_ev": 2.94}, {"from_charge": "+1", "to_charge": "0", "above_valence_edge_in_hse06_ev": 5.29, "below_conduction_edge_in_hse06_ev": 0.3}, {"from_charge": "0", "to_charge": "+1", "above_valence_edge_in_hse06_ev": 3.14, "below_conduction_edge_in_hse06_ev": 2.45}, {"from_charge": "−1", "to_charge": "0", "above_valence_edge_in_hse06_ev": 3.67, "below_conduction_edge_in_hse06_ev": 1.92}], "u_by_charge_in_hse06_ev": {"+1": 0.46, "0": 0.55}, "gained_by_the_glass_itself_in_hse06_ev": 0.02, "states_in_hse06": [{"charge": "+2", "unpaired_electrons": 0, "lowest_of_the_charges_tried_at_fermi_levels": "below 3.80 eV", "formation_energy_in_r2scan_ev": -2.26, "correction_included_in_hse06_ev": 0.52, "bonds_of_the_added_Nb": "O at 1.88, O at 1.95, O at 2.00, O at 2.01, O at 2.09, O at 2.12 Å", "unpaired_electrons_tried_in_either_method": [0], "starts": {"HSE06": 1, "r²SCAN": 7}, "largest_force_ev_per_angstrom": 0.035, "relaxed_positions_of_atoms_that_moved_over_0.15_angstrom": {"O6": [10.73, 7.31, -0.75], "O8": [6.0, 0.66, 4.65], "O10": [5.92, 0.48, 7.35], "O28": [3.57, 2.9, 5.88], "O42": [10.18, 2.04, -0.14], "O59": [9.11, 0.33, 4.03], "O61": [6.05, 3.12, 6.3], "Sc65": [6.95, 9.58, 5.15], "Sc67": [1.72, 8.32, 9.28], "Sc78": [4.51, -0.26, 8.77], "Sc90": [5.66, 2.29, 2.55], "Sc91": [8.66, 1.33, 2.38]}}, {"charge": "+1", "unpaired_electrons": 1, "carriers": "on or beside the defect", "lowest_of_the_charges_tried_at_fermi_levels": "above 3.80 eV and below 4.26 eV", "formation_energy_in_r2scan_ev": 0.86, "correction_included_in_hse06_ev": 0.17, "bonds_of_the_added_Nb": "O at 2.00, O at 2.04, O at 2.05, O at 2.10, O at 2.13, O at 2.13 Å", "atoms_with_most_spin": [{"atom": "Nb105", "spin": 0.73}], "other_minima": [{"uncorrected_energy_over_this_in_hse06_ev": 0.06, "unpaired_electrons": 1}], "unpaired_electrons_tried_in_either_method": [1], "starts": {"HSE06": 2, "r²SCAN": 8}, "largest_force_ev_per_angstrom": 0.013, "relaxed_positions_of_atoms_that_moved_over_0.15_angstrom": {"O42": [10.17, 2.03, -0.15], "O59": [9.16, 0.35, 4.0], "Sc91": [8.66, 1.33, 2.37]}}, {"charge": "0", "unpaired_electrons": 2, "carriers": "on or beside the defect", "lowest_of_the_charges_tried_at_fermi_levels": "above 4.26 eV and below 4.81 eV", "formation_energy_in_r2scan_ev": 4.32, "bonds_of_the_added_Nb": "O at 2.08, O at 2.13, O at 2.14, O at 2.16, O at 2.17, O at 2.25 Å", "atoms_with_most_spin": [{"atom": "Nb105", "spin": 1.38}, {"atom": "O10", "spin": 0.11, "from_the_added_atom_angstrom": 2.1, "bonds": "Sc at 2.03, Sc at 2.05, Nb at 2.13, Sc at 2.28 Å"}], "other_minima": [{"uncorrected_energy_over_this_in_hse06_ev": 0.32, "unpaired_electrons": 2}, {"uncorrected_energy_over_this_in_hse06_ev": 0.33, "unpaired_electrons": 0}], "unpaired_electrons_tried_in_either_method": [0, 2], "starts": {"HSE06": 3, "r²SCAN": 13}, "largest_force_ev_per_angstrom": 0.044, "relaxed_positions_of_atoms_that_moved_over_0.15_angstrom": {"O42": [10.17, 2.03, -0.15], "O59": [9.16, 0.35, 3.99], "Sc91": [8.67, 1.33, 2.36]}}, {"charge": "−1", "unpaired_electrons": 1, "carriers": "on or beside the defect", "lowest_of_the_charges_tried_at_fermi_levels": "above 4.81 eV", "formation_energy_in_r2scan_ev": 8.18, "correction_included_in_hse06_ev": -0.02, "bonds_of_the_added_Nb": "O at 2.08, O at 2.10, O at 2.12, O at 2.15, O at 2.18, O at 2.30 Å", "atoms_with_most_spin": [{"atom": "Nb105", "spin": 0.73}], "other_minima": [{"uncorrected_energy_over_this_in_hse06_ev": -0.01, "unpaired_electrons": 3, "carriers": "some trapped elsewhere in the film"}], "unpaired_electrons_tried_in_either_method": [1, 3], "starts": {"HSE06": 2, "r²SCAN": 12}, "largest_force_ev_per_angstrom": 0.024, "relaxed_positions_of_atoms_that_moved_over_0.15_angstrom": {"O10": [6.37, 0.6, 7.18], "O42": [10.19, 2.04, -0.18], "O59": [9.17, 0.36, 4.01], "Sc78": [4.79, -0.17, 8.34], "Sc91": [8.65, 1.32, 2.38], "Nb105": [4.82, 1.35, 6.02]}}]}